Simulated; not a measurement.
{"formula": "C18H14N2O4S", "space_group": "P-1", "property": "Bader charges", "method": {"name": "r²SCAN+rVV10, with Bader's analysis of the density", "program": "our DFT code", "known_error": "In our tests on over 100 crystals, our DFT code's and VASP's mean charges of an element differed by 0.01 e in the median, and by about 0.3 e at most, in perchlorates, where our DFT code's match a calculation with all the electrons."}, "notes": ["Sites are numbered by element in the order of the structure's list, and are given only where an element's atoms differ by 0.05 e or more.", "A Bader charge is not an oxidation state: in a salt it's usually smaller, and in an alloy it also counts how the atoms share the space.", "Our own script averages the atoms' charges, and gives any maximum of the density on a bond between two like atoms of a non-metal or metalloid to those atoms.", "The remaining notes are on the crystal's structure and ground state.", "In a crystal of molecules, the gap in r²SCAN+rVV10 was typically 35 to 45% narrower than by G₀W₀ in our tests."], "structure": {"cell": {"a": 6.557, "b": 7.599, "c": 16.491, "alpha": 88.02, "beta": 76.99, "gamma": 72.68}, "sites": [["C", "2i", 0.0083, 0.0644, 0.1979], ["C", "2i", 0.0047, 0.9358, 0.3341], ["C", "2i", 0.0866, 0.0239, 0.7353], ["C", "2i", 0.1017, 0.1489, 0.5921], ["C", "2i", 0.1054, 0.8824, 0.8717], ["C", "2i", 0.2001, 0.1069, 0.1998], ["C", "2i", 0.1945, 0.9818, 0.3362], ["C", "2i", 0.2482, 0.5578, 0.0927], ["C", "2i", 0.2724, 0.6159, 0.6397], ["C", "2i", 0.2922, 0.066, 0.2689], ["C", "2i", 0.2964, 0.4099, 0.4147], ["C", "2i", 0.3513, 0.6932, 0.5667], ["C", "2i", 0.3593, 0.495, 0.3419], ["C", "2i", 0.4064, 0.7808, 0.0389], ["C", "2i", 0.3753, 0.5139, 0.1514], ["C", "2i", 0.419, 0.5208, 0.6873], ["C", "2i", 0.4805, 0.385, 0.8452], ["C", "2i", 0.4621, 0.2507, 0.9041], ["H", "2i", 0.1074, 0.7558, 0.9751], ["H", "2i", 0.0983, 0.6329, 0.6599], ["H", "2i", 0.1266, 0.4148, 0.4389], ["H", "2i", 0.1333, 0.4824, 0.089], ["H", "2i", 0.2335, 0.0592, 0.7372], ["H", "2i", 0.2777, 0.1703, 0.1468], ["H", "2i", 0.2623, 0.9527, 0.3911], ["H", "2i", 0.241, 0.7662, 0.5282], ["H", "2i", 0.237, 0.5726, 0.3094], ["H", "2i", 0.3497, 0.2319, 0.5417], ["H", "2i", 0.4128, 0.8841, -0.0078], ["H", "2i", 0.353, 0.168, 0.9037], ["H", "2i", 0.3631, 0.4021, 0.1926], ["H", "2i", 0.4409, 0.0997, 0.2696], ["O", "2i", 0.0063, 0.7993, 0.9328], ["O", "2i", -0.0211, 0.8101, 0.4686], ["O", "2i", 0.2802, 0.9113, 0.8705], ["O", "2i", 0.2878, 0.1755, 0.5977], ["N", "2i", 0.2605, 0.6901, 0.0378], ["N", "2i", 0.437, 0.317, 0.4597], ["S", "2i", 0.3055, 0.4184, 0.776]], "relaxed_in": "r²SCAN+rVV10", "starting_structure": "a measured one from the Crystallography Open Database"}, "values": {"mean_charges_e": {"C": 0.28, "H": 0.17, "O": -1.24, "N": -1.33, "S": 0.21}, "charges_of_unlike_sites_e": {"C1": -0.02, "C2": -0.03, "C3": -0.03, "C4": 1.67, "C5": 1.67, "C6": -0.04, "C7": -0.03, "C8": 0.55, "C9": 0.0, "C10": -0.02, "C11": 0.56, "C12": 0.54, "C13": 0.0, "C14": 0.54, "C15": 0.01, "C16": -0.19, "C17": -0.19, "C18": -0.01, "H1": 0.63, "H2": 0.07, "H3": 0.1, "H4": 0.09, "H5": 0.11, "H6": 0.08, "H7": 0.1, "H8": 0.15, "H9": 0.08, "H10": 0.63, "H11": 0.11, "H12": 0.13, "H13": 0.09, "H14": 0.07}, "mean_basin_volumes_Å3": {"C": 9.8, "H": 5.4, "O": 17.5, "N": 15.0, "S": 26.0}}, "ground_state": {"method": "r²SCAN+rVV10", "program": "our DFT code", "energy_above_hull_meV_per_atom": 212, "magnetic_order": "none"}, "notes_on_the_results": {"notes": ["The remaining notes are on the crystal's structure and ground state.", "Its volume ends 9% smaller and its cell's b ends 7% shorter than in the measured structure from which it began. The calculation leaves out thermal and zero-point expansion."]}, "run_times": {"this_property": ["Our DFT code, r²SCAN+rVV10 single point with Bader charges (78 atoms, 60 k-points): 75 s on 16 vCPUs (Intel Xeon)."]}}